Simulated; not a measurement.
{"formula": "C6H15N3O10P2", "space_group": "P2_1", "property": "spin–orbit splittings at the band edges", "method": {"name": "r²SCAN with spin–orbit coupling", "program": "dft", "known_error": "In our tests on 11 semiconductors with no atom heavier than tellurium, r²SCAN's split-off energies were typically 5% under the measured ones (in Carrier and Wei, arXiv:cond-mat/0403409), while its gaps are usually too narrow, and its spin splittings have had only one test against measurement (Sakano et al., arXiv:1205.3005)."}, "notes": ["The bands, and so the gap, were made self-consistent with spin–orbit coupling, with no atom moved.", "Coordinates of k are in the reciprocal axes of the conventional cell.", "The remaining notes are on the crystal's structure and ground state.", "In a crystal of molecules, the gap in r²SCAN+rVV10 was typically 35 to 45% narrower than by G₀W₀ in our tests."], "values": {"r²SCAN_gap_without_the_coupling_eV": 5.02, "r²SCAN_gap_with_the_coupling_eV": 5.02, "valence_top_at": "Γ", "conduction_bottom_at": "near k = (0.33, 0, −0.17)", "valence_spin_splitting_meV": 0, "valence_spin_splitting_coefficient_α_eV_Å": "under 0.05", "conduction_spin_splitting_meV": 0}, "structure": {"cell": {"a": 8.729, "b": 8.878, "c": 8.844, "beta": 110.5}, "sites": [["C", "2a", 0.014, 0, 0.3774], ["C", "2a", 0.0772, 0.7283, 0.7027], ["C", "2a", 0.1452, 0.0951, 0.4254], ["C", "2a", 0.3216, 0.0669, 0.5149], ["C", "2a", 0.3937, 0.5515, 0.4961], ["C", "2a", 0.4239, 0.0659, 0.4048], ["H", "2a", 0.0063, 0.8799, 0.3894], ["H", "2a", 0.014, 0.4101, 0.9789], ["H", "2a", 0.1363, 0.6476, 0.3462], ["H", "2a", 0.1581, 0.8206, 0.7575], ["H", "2a", 0.1571, 0.3325, 0.3952], ["H", "2a", 0.2385, 0.5422, 0.7594], ["H", "2a", 0.2591, 0.9435, 0.2129], ["H", "2a", 0.2798, 0.5895, 0.088], ["H", "2a", 0.2814, 0.0539, 0.9283], ["H", "2a", 0.3354, 0.9583, 0.5763], ["H", "2a", 0.3348, 0.2677, 0.0762], ["H", "2a", 0.3705, 0.153, 0.6073], ["H", "2a", 0.383, 0.8359, 0.3576], ["H", "2a", 0.4042, 0.1687, 0.3333], ["H", "2a", 0.4555, 0.9271, 0.2281], ["P", "2a", 0.0062, 0.1644, 0.9075], ["P", "2a", 0.473, 0.4657, 0.048], ["O", "2a", 0.0145, 0.6452, 0.2751], ["O", "2a", 0.0643, 0.8218, 0.0715], ["O", "2a", 0.099, 0.5484, 0.0478], ["O", "2a", 0.1874, 0.1521, 1.0054], ["O", "2a", 0.3187, 0.6723, 0.4385], ["O", "2a", 0.3334, 0.4231, 0.4802], ["O", "2a", 0.3383, 0.9812, 0.8758], ["O", "2a", 0.4011, 0.6042, 0.1097], ["O", "2a", 0.409, 0.4544, 0.8674], ["O", "2a", 0.4407, 0.321, 0.1329], ["N", "2a", 0.0839, 0.2366, 0.3728], ["N", "2a", 0.1217, 0.5855, 0.7003], ["N", "2a", 0.3764, 0.9349, 0.2933]], "relaxed_in": "r²SCAN+rVV10", "starting_structure": "a measured one from the Crystallography Open Database"}, "ground_state": {"method": "r²SCAN+rVV10", "program": "dft", "energy_above_hull_meV_per_atom": 99, "magnetic_order": "none"}, "notes_on_the_results": {"notes": ["Without the coupling, neither edge is a threefold level that lies clear of the other bands, so no split-off energy is given.", "Spins at the valence edge: the band's two branches lie within 1 meV of each other. Near Γ they have no splitting that is linear in k, or one with a coefficient under 0.05 eV Å.", "Spins at the conduction edge: the band's two branches lie within 1 meV of each other. The edge is a valley away from the k-points at which time reversal makes them meet, so it has no linear coefficient."]}, "run_times": {"this_property": ["r²SCAN single point, 2 runs (72 atoms): 15 s (16 k-points) and 36 s (72 k-points) on 16 vCPUs (AMD EPYC).", "r²SCAN single point with band energies, 3 runs (72 atoms, 16 k-points): from 12 s (bands at 10 k-points) to 68 s (bands at 69 k-points) on 16 vCPUs, summing to 1.9 min.", "r²SCAN+SOC single point with band energies (72 atoms, 16 k-points, with a search for the band edges over many further k-points): 4.8 min on 16 vCPUs (AMD EPYC).", "Together these used 2.0 vCPU-hours."]}}